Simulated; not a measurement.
{"formula": "C28H22CuN8O6", "space_group": "P-1", "property": "surface energy and band edges", "of": {"face": "(0 1 0)", "termination": "H, with O (out of CHO) at 0.34 Å, H at 1.18 Å, half a plane of H at 1.29 Å, H at 1.63 Å, 2 N at 2.03 Å, C at 2.20 Å, CH (out of CHO) at 2.45 Å and O at 2.87 Å beneath it as cut"}, "method": {"name": "r²SCAN+rVV10 on a slab, with HSE06 for the band edges that are marked so", "program": "dft", "known_error": "Magnets with a gap are untested, and on ten faces of other crystals ionisation energies were on average 0.8 eV too low in r²SCAN and 0.4 eV off in HSE06, and up to 1.7 and 1.1 too low."}, "notes": ["The slab was started in the crystal's magnetic order, and no other was tried at the face.", "Layers, chains or molecules can stay where the learned potential left them, with forces under the limit, so the outer atoms' moves are unsure.", "The moments are sizes, for each element's outermost atoms, however deep those lie. Each is within a sphere whose radius is about 0.4 of its atom's shortest bond, so a change in that bond at the face changes the value by that alone.", "The cut isn't flat, but goes round some atoms.", "The cut breaks only hydrogen bonds, 2.8 H···O (1.80 Å) per nm², for the two new faces together.", "The slab's atoms weren't shaken in DFT, so any distortion that orders the orbitals at the face may have been missed. In our tests with a U on six faces whose ions have a choice of orbitals, shaking lowered two surface energies, by 12 and 23%.", "The slab is bare and stoichiometric. A learned potential (PET-OMat) chose its cut and starting positions, from which r²SCAN+rVV10 relaxed it, with its middle held. A reconstruction may have been missed.", "The remaining notes are on the crystal's structure and ground state.", "r²SCAN binds monovalent Cu in oxides too weakly against divalent Cu and the metal, by about 0.1 eV for each Cu atom in our test against measurement. So it makes Cu₂O unstable against CuO and Cu, though the real one is stable.", "Without a U, the gap in r²SCAN+rVV10 of a compound with moments on an open d shell can be several times too narrow.", "r²SCAN+rVV10 can choose the wrong magnetic order, or give one to a crystal that really has none."], "caution": "The crystal's structure or ground state is in some doubt; see the notes after the results.", "values": {"surface_energy_J_per_m2": 0.21, "ionisation_energy_eV": 5.62, "electron_affinity_eV": 3.86, "ionisation_energy_hse06_eV": 6.05, "electron_affinity_hse06_eV": 2.83, "gap_at_face_eV": 1.76, "tensile_surface_stress_averaged_over_directions_N_per_m": 0.2, "outer_atoms_move_out_from_slab_middle_A": {"H": 0.03}, "moment_within_spheres_of_topmost_atoms_μB": {"Cu": 0.64}, "their_moment_within_spheres_in_the_crystal_μB": {"Cu": 0.64}}, "structure": {"cell": {"a": 6.569, "b": 8.713, "c": 10.794, "alpha": 99.99, "beta": 97.33, "gamma": 93.04}, "sites": [["Cu", "1a", 0, 0, 0], ["C", "2i", 0.0975, 0.6912, 0.3893], ["C", "2i", 0.1077, 0.1552, 0.2631], ["C", "2i", 0.1187, 0.2959, 0.4821], ["C", "2i", 0.22, 0.2475, 0.3709], ["C", "2i", 0.2324, 0.2099, 0.8869], ["C", "2i", 0.2727, 0.7146, 0.3234], ["C", "2i", 0.3151, 0.5996, 0.2248], ["C", "2i", 0.3874, 0.152, 0.1538], ["C", "2i", 0.395, 0.237, 0.8068], ["C", "2i", 0.4026, 0.852, 0.3593], ["C", "2i", 0.4252, 0.2937, 0.3669], ["C", "2i", 0.4329, 0.1236, 0.7054], ["C", "2i", 0.481, 0.6233, 0.1619], ["C", "2i", 0.5089, 0.244, 0.2569], ["O", "2i", 0.1374, 0.6179, 0.8941], ["O", "2i", 0.1612, 0.3232, 0.9506], ["O", "2i", 0.1828, 0.0665, 0.8897], ["N", "2i", 0.0548, 0.4234, 0.653], ["N", "2i", 0.0609, 0.7743, 0.4986], ["N", "2i", 0.1884, 0.1096, 0.156], ["N", "2i", 0.1946, 0.4172, 0.5723], ["H", "2i", 0.0518, 0.8819, 0.7377], ["H", "2i", 0.034, 0.6581, 0.9465], ["H", "2i", 0.0759, 0.5045, 0.7364], ["H", "2i", 0.1688, 0.5207, 0.9243], ["H", "2i", 0.2195, 0.491, 0.1969], ["H", "2i", 0.333, 0.0169, 0.6772], ["H", "2i", 0.333, 0.7232, 0.7512], ["H", "2i", 0.3691, 0.9396, 0.4367], ["H", "2i", 0.4495, 0.1113, 0.0669], ["H", "2i", 0.4865, 0.4678, 0.9127], ["H", "2i", 0.5174, 0.3676, 0.4476]], "relaxed_in": "r²SCAN+rVV10", "starting_structure": "a measured one from the Crystallography Open Database", "slab": {"atoms": 195, "thickness_A": 25.7, "surface_cell": {"a": 6.57, "b": 10.79, "gamma": 82.7}}}, "ground_state": {"method": "r²SCAN+rVV10", "program": "dft", "energy_above_hull_meV_per_atom": 209, "magnetic_order": "ferromagnetic", "kind_of_order_is_decided_in_this_method": false}, "notes_on_the_results": {"notes": ["Another cut of this face gives 0.2 J/m².", "The remaining notes are on the crystal's structure and ground state.", "Its volume ends 8% smaller than in the measured structure from which it began. The calculation leaves out thermal and zero-point expansion.", "The magnetic order is undecided, since the lowest states are too close to rank with confidence."]}, "run_times": {"this_property": ["The learned potential PET-OMat, first guess at the structure, which DFT may not use (65 atoms): 33 s on 4 vCPUs (Intel Xeon).", "The learned potential PET-OMat, screening and relaxations of candidate slabs, 6 runs: from 12 s (at most 96 atoms) to 18 min (at most 200 atoms, 13 faces) on 16 vCPUs, summing to 38 min.", "r²SCAN+rVV10 relaxation in a fixed cell, 7 runs (spin-polarised, cell with vacuum): from 98 s (195 atoms, 6 k-points, 6 steps) to 7.2 min (260 atoms, 4 k-points, 18 steps) on 16 vCPUs, summing to 29 min.", "r²SCAN+rVV10 single point, 13 runs (spin-polarised): from 19 s (65 atoms, 24 k-points) to 2.4 min (195 atoms, 8 k-points, cell with vacuum) on 16 vCPUs, summing to 14 min.", "r²SCAN+rVV10 single point with band energies, 4 runs (spin-polarised): from 10 s (65 atoms, 12 k-points, bands at 1 k-point) to 4.9 min (260 atoms, 6 k-points, bands at 17 k-points, cell with vacuum) on 16 vCPUs (AMD EPYC), summing to 10 min.", "HSE06 single point with band energies (65 atoms, 12 k-points, bands at 2 k-points, spin-polarised): 46 s on 32 vCPUs (Intel Xeon).", "HSE06 single point, 3 runs (spin-polarised, cell with vacuum): from 3.0 min (130 atoms, 4 k-points) to 4.7 min (195 atoms, 2 k-points) on 16 vCPUs, summing to 12 min.", "Together these used 28 vCPU-hours.", "These runs were for 4 cuts of its faces together."]}}